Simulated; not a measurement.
{"formula": "K3Li2HgF9", "space_group": "P-3m1", "property": "altermagnetism and spin splitting", "method": {"name": "r²SCAN", "program": "dft", "known_error": "Its classing of a given order agreed with a second analysis for all 137 antiferromagnets in our tests, so it is as sure as the calculated order and structure."}, "notes": ["These values belong to the calculated collinear order, which may well not be the real one, and another order would have others.", "The values leave out spin–orbit coupling.", "The remaining notes are on the crystal's structure and ground state.", "r²SCAN can choose the wrong magnetic order, or give one to a crystal that really has none."], "caution": "The crystal's structure or ground state is in some doubt; see the notes after the results.", "structure": {"cell": {"a": 5.759, "c": 7.279}, "sites": [["K", "1a", 0, 0, 0], ["K", "2d", "1/3", "2/3", 0.291], ["Li", "2d", "1/3", "2/3", 0.8851], ["Hg", "1b", 0, 0, 0.5], ["F", "3e", 0.5, 0, 0], ["F", "6i", 0.1681, 0.8319, 0.6686]], "relaxed_in": "r²SCAN", "starting_structure": "a calculated one from the Alexandria database"}, "values": {"is_altermagnet": false, "largest_spin_moment_within_a_sphere_μB": 0.54}, "ground_state": {"method": "r²SCAN", "program": "dft", "energy_above_hull_meV_per_atom": 23, "magnetic_order": "antiferromagnetic"}, "notes_on_the_results": {"notes": ["In the calculated order, spins are opposed in 2/3 of the Hg–Hg pairs at 5.76 Å and in none at 7.28 Å. The real crystal's pattern can be another.", "It isn't an altermagnet, since a translation takes one spin's atoms to the other's, which makes the two spins' bands the same at every k-point. None of the orders that were searched is one.", "The remaining notes are on the crystal's structure and ground state.", "In r²SCAN, a gap as narrow as this crystal's is often half the real one, or less."]}}